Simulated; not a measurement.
{"formula": "Ba2SrCa", "space_group": "Pmmm", "property": "plasma frequency and Fermi velocity", "method": {"name": "r²SCAN", "program": "The DFT code and BoltzTraP2 26.3.1", "known_error": "In our tests on 28 metals, its plasma frequencies missed the measured ones by 13% in the median and were mostly too high, most of all in the magnets Fe and FeSn, at 1.7 and 2.6 times the measured."}, "notes": ["BoltzTraP2 interpolated the bands from 2700 irreducible k-points. The sums over the Fermi surface are at 300 K, without spin–orbit coupling. The plasma frequency is Drude's, unscreened. All electrons are taken to have one mean free path λ, which isn't calculated. Correlations that make electrons heavier are left out.", "These are the figures of the magnetic order that is given, and can change much with that order."], "caution": "The crystal's structure or ground state is in some doubt; see the notes after the results.", "structure": {"cell": {"a": 5.056, "b": 6.896, "c": 6.628}, "sites": [["Ba", "1a", 0, 0, 0], ["Ba", "1d", 0.5, 0, 0.5], ["Sr", "1f", 0.5, 0.5, 0], ["Ca", "1g", 0, 0.5, 0.5]], "relaxed_in": "r²SCAN", "starting_structure": "a calculated one from the Alexandria database"}, "values": {"plasma_frequency_eV": 2.15, "rms_fermi_velocity_1e5_m_per_s": 3.83, "resistivity_times_mean_free_path_1e-16_ohm_m2": 43.2, "lowest_plasma_frequency_eV": 1.99, "highest_plasma_frequency_eV": 2.44, "resistivity_times_mean_free_path_along_best_axis_1e-16_ohm_m2": 32.7, "resistivity_times_mean_free_path_along_worst_axis_1e-16_ohm_m2": 51.8}, "ground_state": {"method": "r²SCAN", "program": "dft", "energy_above_hull_meV_per_atom": 30, "magnetic_order": "ferromagnetic"}, "notes_on_the_results": {"notes": ["The plasma frequency is 2.44 eV along a, 2.00 along c and 1.99 along b, with a root mean square of 2.15.", "The resistivity times λ is 32.7 × 10⁻¹⁶ Ω m² along a, 51.0 along b and 51.8 along c, with a harmonic mean of 43.2.", "The mean plasma frequency is 1.57 eV for the majority spin and 1.48 eV for the minority spin, which add in squares. In these sums the two spins have 0.32 and 0.37 states per eV and atom, with root-mean-square velocities of 4.08 and 3.59 × 10⁵ m/s. With one relaxation time, the current's spin polarisation is 6%, in favour of the majority spin.", "The remaining notes are on the crystal's structure and ground state.", "DFT often gives a metal weak moments that the real one lacks, so this one's may not be real."]}, "run_times": {"this_property": ["r²SCAN single point with band energies, 10 runs (4 atoms, 882 k-points, spin-polarised): from 38 s (bands at 160 k-points) to 70 s (bands at 1,350 k-points) on 16 vCPUs (Intel Xeon), summing to 9.0 min.", "BoltzTraP2, band interpolation and Boltzmann transport, 5 runs (4 atoms, 12 bands): from 6 s (72 irreducible k-points) to 78 s (2,700 irreducible k-points) on 4 vCPUs (AMD EPYC), summing to 1.8 min.", "Together these used 2.5 vCPU-hours."]}}